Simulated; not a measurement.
{"formula": "Cu2C5NH4SBr", "space_group": "Pc", "property": "elastic stiffness", "method": {"name": "r²SCAN, from the stresses under strains of about 1% with the atoms relaxed, at 0 K", "program": "dft", "known_error": "In our tests of r²SCAN on semiconductors and insulators without moments, the bulk modulus was typically 6% from the measured one (167 crystals), and the shear modulus 4%, mostly too high (57)."}, "notes": ["The constants are the independent ones, in Voigt's notation, with x along a and y in the plane of a and b.", "The first three moduli are a polycrystal's, as Hill's means of Reuss's and Voigt's bounds, and they give the sound speeds and the Debye temperature. The hydrostatic bulk modulus is a single crystal's, in the limit of zero pressure. The minimum conductivity is Cahill's estimate of what vibrations alone would carry in the same solid fully disordered, at high temperature, and isn't the crystal's.", "Cahill's estimate counts every atom, as if the stiff vibrations within a molecule carried heat like the rest, so it may be far too high.", "An elastically stable crystal can still have unstable vibrations.", "The remaining notes are on the crystal's structure and ground state.", "r²SCAN binds monovalent Cu in halides too weakly against divalent Cu and the metal, by 0.3 to 0.5 eV for each Cu atom in our tests against measurement. So it makes the real CuCl, CuBr and CuI unstable, and halides with less Cu too stable.", "r²SCAN puts Cu's and Ag's filled d levels too high, so such a compound's gap is typically 0.6 to 1.1 eV too narrow, and can close."], "caution": "Some of these results are doubtful; see the notes after them.", "structure": {"cell": {"a": 3.937, "b": 7.891, "c": 11.72, "beta": 94.22}, "sites": [["N", "2a", 0, 0.2384, 0], ["H", "2a", 0.173, 0.3768, 0.3935], ["H", "2a", 0.2015, 0.315, 0.8509], ["H", "2a", 0.7372, 0.4905, 0.2074], ["H", "2a", 0.7903, 0.1913, 0.1537], ["Cu", "2a", 0.0133, 0.0076, 0.4692], ["Cu", "2a", 0.4612, 0.1301, 0.6661], ["C", "2a", 0.084, 0.4689, 0.453], ["C", "2a", 0.1012, 0.3596, 0.9293], ["C", "2a", 0.8431, 0.4577, 0.1276], ["C", "2a", 0.8717, 0.2898, 0.0976], ["C", "2a", 0.9552, 0.417, 0.5552], ["S", "2a", 0.946, 0.2024, 0.5991], ["Br", "2a", 0.4595, 0.0547, 0.328]], "relaxed_in": "r²SCAN", "starting_structure": "a measured one from the Crystallography Open Database"}, "values": {"bulk_modulus_GPa": 26.1, "shear_modulus_GPa": 10.7, "young_modulus_GPa": 28.3, "poisson_ratio": 0.32, "elastically_stable": true, "elastic_constants_GPa": {"C11": 46.2, "C12": 14.5, "C13": 17.9, "C22": 92.5, "C23": 19.2, "C33": 28.2, "C44": 12.1, "C55": 9.9, "C66": 6.4, "C15": -3.0, "C25": -6.0, "C35": -5.6, "C46": -4.8}, "density_g_per_cm3": 2.9, "hydrostatic_bulk_modulus_GPa": 22.2, "bulk_modulus_bounds_GPa": [22.2, 30.0], "shear_modulus_bounds_GPa": [8.1, 13.4], "universal_anisotropy_index": 3.6, "bulk_over_shear_modulus": 2.43, "young_moduli_along_x_y_z_GPa": [34.7, 78.7, 17.7], "linear_compressibilities_along_x_y_z_per_TPa": [9.83, 4.37, 30.8], "longitudinal_sound_speed_km_per_s": 3.73, "transverse_sound_speed_km_per_s": 1.92, "mean_sound_speed_km_per_s": 2.15, "debye_temperature_K": 273, "minimum_lattice_thermal_conductivity_W_per_m_K": 0.76}, "ground_state": {"method": "r²SCAN", "program": "dft", "energy_above_hull_meV_per_atom": 233, "magnetic_order": "none"}, "notes_on_the_results": {"notes": ["The crystal is so anisotropic that its polycrystal's moduli are only a rough guide."]}, "run_times": {"this_property": ["r²SCAN relaxation in a fixed cell for the elastic constants, 9 runs (28 atoms, 48 k-points): from 20 s (3 steps) to 48 s (7 steps) on 16 vCPUs (AMD EPYC), summing to 5.1 min."]}}